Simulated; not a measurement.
{"formula": "SrPb2SnBr8", "space_group": "P2/m", "property": "refractive index and optical absorption", "method": {"name": "r²SCAN+rVV10 by independent particles, moved to HSE06's gap, without excitons, local fields, phonons or spin–orbit coupling", "program": "dft", "known_error": "In our tests on 54 crystals with direct gaps over 1.2 eV, it missed the refractive index measured below the gap by 3% on average, while Abbe numbers were about a quarter too high, and absorption near the edge was often only half the measured."}, "notes": ["If p, d or f levels of Pb form a band edge, spin–orbit coupling mixes them, which can brighten a weak or forbidden transition, though not one that parity forbids, and can shrink the spread between polarisations.", "The onsets share the error of HSE06's gap. In our tests on ten halides of Tl or Pb, HSE06 without spin–orbit coupling missed the measured gap by 0.3 eV on average, either way.", "In our tests on five halides of Tl or Pb, HSE06's gap with the coupling was 0.4 to 1.0 eV narrower than the measured one.", "Coordinates of k are in the reciprocal axes of the conventional cell.", "The remaining notes are on the crystal's structure and ground state.", "Without spin–orbit coupling, the gap in r²SCAN+rVV10 of a halide of Tl or Pb is typically about 10% too narrow.", "With spin–orbit coupling a gap in r²SCAN+rVV10 is usually too narrow, so it needn't be nearer the real one than the gap without."], "caution": "Some of these results are doubtful; see the notes after them.", "values": {"refractive_index_at_long_wavelengths": 2.11, "electronic_permittivity": 4.47, "refractive_index_at_589_nm": 2.23, "refractive_index_at_589_nm_by_polarisation": {"at 14° from c": 2.22, "along b": 2.23, "at 14° from a": 2.24}, "birefringence_at_long_wavelengths": 0.026, "birefringence_at_589_nm": 0.017, "abbe_number": 12, "onset_of_direct_absorption_at_1_per_μm_eV": 3.33, "onset_above_band_gap_eV": 0.33, "onset_of_direct_absorption_at_10_per_μm_eV": 3.51, "direct_absorption_at_589_nm_per_μm": 0, "efficiency_of_an_ideal_solar_cell_0.5_μm_thick_by_direct_absorption_percent": 1.8}, "structure": {"cell": {"a": 6.804, "b": 8.979, "c": 7.061, "beta": 90.19}, "sites": [["Sr", "1a", 0, 0, 0], ["Pb", "2l", 0.5, 0.2529, 0.5], ["Sn", "1b", 0, 0.5, 0], ["Br", "2m", 0.2473, 0, 0.643], ["Br", "2n", 0.2423, 0.5, 0.6509], ["Br", "4o", 0.2518, 0.2554, 0.1444]], "relaxed_in": "r²SCAN+rVV10", "starting_structure": "a calculated one from the Alexandria database"}, "ground_state": {"method": "r²SCAN+rVV10", "program": "dft", "energy_above_hull_meV_per_atom": 51, "magnetic_order": "none"}, "notes_on_the_results": {"notes": ["Every transition is moved up by 0.41 eV, which makes the least direct gap 3.32 eV, as in HSE06. The band gap in HSE06 is 2.99 eV, and without phonons nothing is absorbed between the two.", "The transition across r²SCAN+rVV10's least direct gap, at a point near k = (0.08, 0, −0.04), is weak: its Kane energy 2|p|²/m is 0.62 eV, as a mean over polarisations. The first transition at that point whose mean Kane energy is 1 eV or more lies 0.62 eV higher.", "Some polarisation reaches 1 per μm at 3.32 eV, and at 3.50 eV all of them do, a spread of 0.18 eV. The first polarisation lies at 41° from a and the last along b, 90° apart.", "Up to 10 eV, the mean ε₂, smoothed by 0.1 eV, has a peak of 9.0 at 5.5 eV.", "Sunlight (AM1.5G) offers 1.9 mA/cm² above the band gap of 2.99 eV, of which a film 500 nm thick on a mirror, with no reflection at its front, absorbs 0.8 by direct transitions. With only the radiative loss of a perfect absorber with that gap, a film's efficiency would be 1.8%. With so indirect a gap a real film also absorbs with a phonon's help, as silicon does, and could be far more efficient.", "Spin–orbit coupling, which is left out, narrows the least direct gap by 0.51 eV, and may move the onsets by as much. A solar cell's efficiency could be far from this one."]}, "run_times": {"this_property": ["HSE06 single point with band energies (12 atoms, 24 k-points, bands at 6 k-points): 24 s on 16 vCPUs (Intel Xeon).", "r²SCAN+rVV10 single point with independent-particle optics (12 atoms, 36 k-points, 18-point k-mesh for the optics, 133 bands, k·p interpolation between the k-points): 2.4 min on 4 vCPUs (Intel Xeon).", "r²SCAN+rVV10 single point with independent-particle optics (12 atoms, 36 k-points, 1 k-point for the optics, 35 empty bands): 70 s on 4 vCPUs (Intel Xeon).", "Together these used 21 vCPU-minutes."]}}